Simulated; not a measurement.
{"formula": "SrCrO4", "space_group": "P2_1/c", "property": "barrier to an ion's migration", "of": {"ion": "O", "charge": -2, "mechanism": "vacancy", "path": "the easiest"}, "method": {"name": "a search for hops in the learned potential PET-MAD, which gave no path to be calculated in r²SCAN", "program": "UPET 0.3.1 and ASE 3.30", "known_error": "For doubly charged ions in crystals without moments we have compared only four barriers with measurements, which plain r²SCAN missed by 0.1 to 0.3 eV, three of them too low."}, "notes": ["Within one search, any second potential only recalculates the energies, with no atom moved, and its figures aren't given here.", "The remaining notes are on the crystal's structure and ground state.", "In a chromate or an alkali metal's vanadate, the gap in r²SCAN can be too wide, as four were by 15 to 23% in our tests."], "structure": {"cell": {"a": 6.734, "b": 7.392, "c": 8.595, "beta": 126.57}, "sites": [["Sr", "4e", 0.1709, 0.1578, 0.2731], ["Cr", "4e", 0.3119, 0.6652, 0.1971], ["O", "4e", 0.1199, 0.6618, 0.6197], ["O", "4e", 0.2003, 0.5046, 0.2568], ["O", "4e", 0.33, 0.6019, 0.0238], ["O", "4e", 0.4071, 0.2202, 0.1217]], "relaxed_in": "r²SCAN", "starting_structure": "a measured one from the Crystallography Open Database"}, "values": {"barrier_eV": null}, "ground_state": {"method": "r²SCAN", "program": "dft", "energy_above_hull_meV_per_atom": 0, "magnetic_order": "none"}, "notes_on_the_results": {"notes": ["No barrier is given, since in the learned potential PET-MAD the atoms round the vacancy rearrange too far for it to be followed from site to site. That rests on structures that the potential relaxed and DFT didn't."]}, "run_times": {"this_property": ["The learned potential PET-MAD, relaxations and nudged elastic bands for a vacancy's hops, unfinished (47 atoms): 2.7 min on 16 vCPUs (AMD EPYC)."]}}